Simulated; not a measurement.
{"formula": "Sc2Ni4Zn5", "space_group": "Fmmm", "property": "optical response and colour of a metal", "method": {"name": "r²SCAN", "program": "dft", "known_error": "In our tests on 21 metals, its reflectance near 633 nm missed the measured one by 4 percentage points in the median, but by 19 to 28 in copper, TiN and AuAl₂, and in an earlier test by 38 in VN."}, "notes": ["The spectrum is that of independent particles, without local fields or spin–orbit coupling. The free electrons' damping isn't calculated, but taken as 0.1 eV. The transitions between bands are smeared by 0.1 eV, and their lifetimes, which would smooth peaks and dips, are left out.", "A reflectance is a flat surface's at normal incidence, and the colour is that of its mirror reflection in daylight. They and ε are means over polarisations. The film is free-standing and has that mean ε, and the sunlight is AM1.5G. The sphere is far smaller than the wavelength, and a value for a range is a mean over photon energy. The dip is the lowest clear local minimum from 390 to 750 nm, and its place is only rough.", "The lowest plasmon is taken as the first energy at which ε₁ rises through zero with an ε₂ under 2, or under 5 if that zero is sharp. The strongest peak of energy loss can lie far higher. Over 8 eV ε₁ often grazes zero, so the plasmon can be many eV wide, and another zero could have counted. Its energy hasn't been tested against measurement."], "structure": {"cell": {"a": 4.953, "b": 8.251, "c": 15.792}, "sites": [["Sc", "8i", 0, 0, 0.3611], ["Ni", "16m", 0, 0.1627, 0.1273], ["Zn", "4a", 0, 0, 0], ["Zn", "8e", 0.25, 0.25, 0], ["Zn", "8f", 0.25, 0.25, 0.25]], "relaxed_in": "r²SCAN", "starting_structure": "a calculated one from the Alexandria database"}, "values": {"unscreened_plasma_energy_of_free_electrons_eV": 3.54, "least_unscreened_plasma_energy_over_polarisations_eV": 2.81, "polarisation_of_plasmon_and_onset": "along c", "lowest_plasmon_eV": 12.64, "interband_onset_eV": null, "reflectance_percent": {"450 nm": 54, "550 nm": 51, "633 nm": 51, "650 nm": 51}, "permittivity_at_633_nm": {"ε1": 0.27, "ε2": 17}, "dip_in_reflectance": {"wavelength_nm": 620, "reflectance_percent": 51}, "interband_ε2": {"0.5 eV": 80, "0.75 eV": 43, "1 eV": 31, "1.25 eV": 25, "1.5 eV": 20, "2 eV": 17, "3 eV": 19, "5 eV": 4.8}, "colour_CIELAB": {"L*": 77, "a*": 1, "b*": -3, "C*": 3}, "sunlight_absorbed_by_an_opaque_piece_percent": 40, "daylight_through_a_10_nm_film_percent": 26, "width_of_hyperbolic_range_eV": 0.0, "absorption_of_a_small_sphere_in_water_um2_per_um3": {"400 to 700 nm": 14, "700 to 1350 nm": 5.8}, "mean_interband_ε2_from_800_to_2500_nm": 36}, "ground_state": {"method": "r²SCAN", "program": "dft", "energy_above_hull_meV_per_atom": 105, "magnetic_order": "none"}, "notes_on_the_results": {"notes": ["The free electrons' plasma energy is 3.54 eV (2.8 along a, 3.2 along b and 4.4 along c). The plasmon is given for light polarised along c, where the crystal conducts best. With the transitions between bands, the lowest plasmon lies at 12.64 eV, where that polarisation's ε₁ rises through zero and ε₂, with the free electrons' part, is 0.83.", "For light polarised along c, the ε₂ of the transitions between bands is already over 1 at 0.3 eV, the lowest energy that is looked at, so no onset is given. A clear window, in which it stays under 1 just above the plasmon, is looked for only where the plasmon lies under 5 eV.", "At 633 nm, by axis, ε is 3.7 + 19i along a, 2.0 + 13i along b and −4.9 + 18i along c. Depending on the polarisation, it reflects 50% along a, 44% along b and 58% along c, a contrast of 14 points.", "The absorption of a small sphere of it in water has no strong, clear peak between 0.5 and 5 eV, but rises to 104 μm² per μm³ by 5 eV. The sphere's plasmon needs ε₁ near −3.5 and a small ε₂.", "From 0.83 eV to 2.92 eV, ε₁ is negative for one polarisation and positive for another. But to count as hyperbolic it has to be larger in size than ε₂ in both, and no such range is 0.05 eV wide. Within that stretch it comes nearest at 2.36 eV, where ε is 3.1 + 22i along a, 4.5 + 15i along b and −5.4 + 16i along c."]}, "run_times": {"this_property": ["r²SCAN single point with independent-particle optics (11 atoms, 384 k-points, 192-point k-mesh for the optics, 158 bands, k·p interpolation between the k-points): 2.5 min on 4 vCPUs (Intel Xeon)."]}}